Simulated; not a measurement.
{"formula": "PaIrPd2", "space_group": "P4/mmm", "property": "Bader charges", "method": {"name": "r²SCAN, with Bader's analysis of the density", "program": "our DFT code", "known_error": "In our tests on over 100 crystals, our DFT code's and VASP's mean charges of an element differed by 0.01 e in the median, and by about 0.3 e at most, in perchlorates, where our DFT code's match a calculation with all the electrons."}, "notes": ["A Bader charge is not an oxidation state: in a salt it's usually smaller, and in an alloy it also counts how the atoms share the space.", "Our own script averages the atoms' charges, and gives any maximum of the density on a bond between two like atoms of a non-metal or metalloid to those atoms.", "Electrons between the atoms, as in an electride, count as an atom's unless the density has a maximum there.", "The values leave out spin–orbit coupling.", "The remaining notes are on the crystal's structure and ground state.", "Few compounds of Pa have been made, so a missing competing phase is likelier than usual.", "DFT can miss strong correlation in the 5f bands of protactinium, so the real states at the Fermi level may be quite different."], "structure": {"cell": {"a": 4.012, "c": 4.275}, "sites": [["Pa", "1a", 0, 0, 0], ["Ir", "1c", 0.5, 0.5, 0], ["Pd", "2e", 0, 0.5, 0.5]], "relaxed_in": "r²SCAN", "starting_structure": "a calculated one from the Open Quantum Materials Database"}, "values": {"mean_charges_e": {"Pa": 1.76, "Ir": -0.9, "Pd": -0.43}, "mean_basin_volumes_Å3": {"Pa": 17.3, "Ir": 19.1, "Pd": 16.2}}, "ground_state": {"method": "r²SCAN", "program": "our DFT code", "energy_above_hull_meV_per_atom": 0, "magnetic_order": "none"}, "notes_on_the_results": {"notes": ["The remaining notes are on the crystal's structure and ground state.", "Spin–orbit coupling takes the ground state's density of states at the Fermi level from 0.21 to 0.16 per eV per atom."]}, "run_times": {"this_property": ["Our DFT code, r²SCAN single point with Bader charges (4 atoms, 3,042 k-points): 21 s on 4 vCPUs (AMD EPYC)."]}}